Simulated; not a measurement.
{"step": "O2* → 2 O*", "covered_by": "Cl*, 6 in the cell, or 5.9 a nm²", "face": "Ru(0001)", "about": "Part of a network of reactions for the thermal atomic layer deposition of Ru on itself. The slab was cut from the crystal at rev-vdW-DF2's lattice (a = 2.711, c = 4.276 Å), and is 6.4 Å thick, with its lowest 50% of atoms held. In rev-vdW-DF2's tests of this slab with Cl, CO and an adatom, a finer k-mesh than the energies' moved an energy of adsorption by up to 0.01 eV (0.5%), a wider cell (where the site was the same) by 0.01 eV (0.6%), and more held layers by 0.07 eV (3.3%), where the percentages are of those energies' mean size.", "method": "Plane-wave PAW DFT in our DFT code. rev-vdW-DF2 made the structures and vibrations, from starts that learned potentials proposed, and r²SCAN+rVV10, optB88-vdW and RPBE are single points on those structures. optB88-vdW is close kin to rev-vdW-DF2, so their agreement shows little. RPBE has no dispersion, so it binds large fragments too weakly, to the slab and to each other. A star marks what is adsorbed. Energies are electronic, with no zero-point energy unless they say so. PET-MAD ran with D3 dispersion. The slab is Ru64, with its lowest 32 atoms held, in a cell of 1.02 nm² by 22.5 Å, with a dipole correction. Its k-mesh is 2×2 shifted for structures and 3×3 shifted for energies, which are extrapolated from a Gaussian smearing of 0.2 eV. Each energy had a search for lower electronic states. rev-vdW-DF2's also tested for a magnet, and the other methods have spin only where it found one. In a bond or a structure the slab's atoms are marked (s) and the layer's (l), and z is from the slab's highest atom under the layer alone. Atoms count as bonded within 1.22 times the sum of their covalent radii plus 0.1 Å, and hollows of different stacking aren't told apart. Wavenumbers are with the slab held still, so by the reduced mass the stretch of a bond to one of its atoms is too low, by up to about half where that atom is much the lighter. The layer is held still too, so the stretch of a heavy atom's bond to one of its light atoms can be several times too low. The layer's copies are spectators, and whatever the equation names is added to them. Every structure has that same count, which stay whole on the slab but are arranged anew, and its energy is taken against the layer alone, as its own search arranged it, which needn't be the lowest way. What is added can squeeze the spectators into the rest of a small cell, which can cost more than on a wide face at this coverage. Only a metal atom that is added, bare or in a complex, may bond to spectators, and not if one of its ligands is their like. Any other bond to one counts as another species, and so as another step. Whether such a layer would form, or last at a process's temperature, isn't tested here. Each reactant and product is at its lowest found, in a cell of its own with the whole layer. But O2* was sought by landing the free molecule, so a lower form may lie behind a barrier. A path may pass through such a form, and the values still count from the given one.", "the_layer_alone_in_rev-vdW-DF2": {"copies_by_their_bonds": {"Cl to 3 Ru": 4, "Cl to 2 Ru": 2}}, "search": "The learned potential PET-MAD began 18 scans and 40 guesses with the bonds half made, tried tops in 112 further arrangements of the spectators, and refined the lowest. DFT tried 3 of its lowest paths, and a lower one may exist. Moves between sites, of the spectators too, are taken to be faster than the step.", "known_errors": ["Against 15 barriers of small molecules on Ru, Rh, Ir and NiAl, derived from measurements (three are those of functionals that match molecular beams, one of them RPBE), the mean absolute error was 0.41 eV (46% of the mean size) in rev-vdW-DF2, 0.50 (55%) in r²SCAN+rVV10, 0.35 (39%) in optB88-vdW and 0.16 (18%) in RPBE. On average rev-vdW-DF2 put the 7 from the gas 0.56 eV (77%) too low, the 5 splittings on the surface 0.29 eV (31%) too low and the 3 recombinations 0.28 eV (22%) too high. In rev-vdW-DF2, 29 differences between them of over 0.2 eV (0.87 on average) were 58% off, and 86% had the right sign. So rev-vdW-DF2 missed our pass mark (0.2 eV and 25%, with differences under 50% off and 85% right in sign). RPBE met it. Trends between faces are barely tested. No measured case had a halogen, a precursor or a large ligand, or was on Mo or a silicide.", "That check is of clean faces. Among spectators only two values were checked, water's binding among O on Ru and CO's barrier to burning among O on Rh (with 0.44 of a layer, against the measured 0.5), and the mean absolute error was 0.18 eV (20% of the mean size) in rev-vdW-DF2, 0.33 (37%) in r²SCAN+rVV10, 0.18 (21%) in optB88-vdW and 0.27 (30%) in RPBE. These are too few for a pass.", "A lower arrangement may exist. A fragment that is no step's reactant has seldom had such a start.", "Of 161 random states and tops on covered faces, a search twice as long from another seed found one lower by over 0.1 eV for 29 (18%), by 1.12 eV at most, and only a higher one for 25. It found one for 1 of the 2 that had none.", "In 14 random cases with no spin in the narrower cells, VASP's r²SCAN+rVV10 gave the saddles' heights over their two ends within 0.008 eV of this program's on average (1.0% of their mean size), and 0.04 eV at worst."], "outcome": "The top is a saddle that was converged on DFT's forces, with a negative curvature along its mode. DFT relaxations from its two sides gave the structures before and after it. Those could stop at 0.05 eV/Å, so either may be a shelf and no true minimum.", "top_above_the_reactants_eV": {"covered": {"rev-vdW-DF2": 0.03, "r²SCAN+rVV10": 0.08, "optB88-vdW": 0.02, "RPBE": 0.05, "range": "0.06 eV, of values near zero (0.06 eV without RPBE)"}}, "top_above_the_free_molecule_eV": {"covered": {"rev-vdW-DF2": -1.77, "r²SCAN+rVV10": -1.63, "optB88-vdW": -1.86, "RPBE": -0.87, "range": "0.99 eV, 65% of their mean size (0.23 eV without RPBE)", "signs": "agree"}}, "top_above_the_products_eV": {"covered": {"rev-vdW-DF2": 3.36, "r²SCAN+rVV10": 3.66, "optB88-vdW": 3.37, "RPBE": 3.26, "range": "0.40 eV, 12% of their mean size (0.30 eV without RPBE)"}}, "reaction_energy_eV": {"covered": {"rev-vdW-DF2": -3.33, "r²SCAN+rVV10": -3.58, "optB88-vdW": -3.34, "RPBE": -3.21, "range": "0.37 eV, 11% of their mean size (0.25 eV without RPBE)", "signs": "agree"}}, "rates": {"about": "By transition-state theory, at kT/h over the highest in free energy of the top and the two sides, with no tunnelling, diffusion or count of equivalent paths. Where two fragments meet, a constant is per site, and is to be multiplied by both coverages. The adsorbate's atoms vibrate harmonically on a rigid slab, with imaginary modes and those under 50 cm⁻¹ raised to that, which understates the entropy of what is loosely bound. They leave out the layer's own vibrations and the entropy of its arrangements.", "°C": [200, 300, 400], "forward": {"rev-vdW-DF2_zero_point_change_to_the_top_eV": -0.03, "rev-vdW-DF2_prefactor_over_the_top_at_300_°C_per_s": "7.9e+12", "log10_rate_constant_per_s": {"rev-vdW-DF2": [12.8, 12.9, 12.9], "r²SCAN+rVV10": [12.3, 12.5, 12.6], "optB88-vdW": [12.9, 13.0, 13.0], "RPBE": [12.6, 12.7, 12.8], "range": [0.6, 0.5, 0.4], "range_without_RPBE": [0.6, 0.5, 0.4]}}, "backward": {"rev-vdW-DF2_zero_point_change_to_the_top_eV": -0.05, "rev-vdW-DF2_prefactor_over_the_top_at_300_°C_per_s": "2.2e+13", "log10_rate_constant_per_s": {"rev-vdW-DF2": [-22.0, -15.7, -11.4], "r²SCAN+rVV10": [-25.1, -18.3, -13.6], "optB88-vdW": [-22.0, -15.8, -11.4], "RPBE": [-20.9, -14.8, -10.6], "range": [4.2, 3.5, 3.0], "range_without_RPBE": [3.1, 2.6, 2.2]}}, "from_the_gas": {"about": "Of an ideal gas that is trapped at every collision, and then either leaves or takes this step, on 15 sites a nm². It assumes a free way to where the path begins, which may be a ready hole in the layer, so the real chance may be orders of magnitude lower.", "collisions_per_site_and_s_at_10_Pa": [14000.0, 13000.0, 12000.0], "log10_chance_per_collision_if_the_way_in_is_free": {"rev-vdW-DF2": [0.0, 0.0, 0.0], "r²SCAN+rVV10": [0.0, 0.0, 0.0], "optB88-vdW": [0.0, 0.0, 0.0], "RPBE": [0.0, 0.0, 0.0], "range": [0.0, 0.0, 0.0], "range_without_RPBE": [0.0, 0.0, 0.0]}}}, "in_rev-vdW-DF2": {"apart": {"O2*": "O to 1 Ru; O to 2 Ru", "O*": "O to 3 Ru"}, "along_the_path": {"before": {"eV_against_the_top_on_the_structures_mesh": -0.03, "parting_O1–O2_Å": 1.45, "bonded": "O to 1 Ru; O to 2 Ru"}, "top": {"eV_against_the_top_on_the_structures_mesh": 0.0, "parting_O1–O2_Å": 1.58, "bonded": "O to 1 Ru; O to 2 Ru"}, "after": {"eV_against_the_top_on_the_structures_mesh": -1.76, "parting_O1–O2_Å": 3.12, "bonded": "O to 1 Ru; O to 3 Ru"}}, "at_the_top": {"bonds_to_the_slab_Å": {"O1–Ru(s)": [1.9], "O2–Ru(s)": [2.04, 2.05]}, "own_bonds_Å": {"O1–O2": 1.58}, "bader_charge_e": -0.94, "bader_charges_e": {"O1": -0.44, "O2": -0.5}, "work_function_eV": {"the_layer_alone": 5.26, "with_it": 5.57}, "wavenumbers_cm-1": "434i 167 224 367 447 543", "to_the_nearest_spectators_Å": ["O2–Cl(l) 3.05", "O2–Cl(l) 3.11", "O1–Cl(l) 3.56"], "structure_Å": "O1 0.00 0.00 1.85; O2 0.03 -1.56 1.61; Ru(s) 0.06 0.59 0.04; Ru(s) 1.46 -1.78 0.15; Ru(s) -1.29 -1.82 0.08; Cl(l) 3.03 -1.79 2.08; Cl(l) -2.83 -2.74 1.96; Cl(l) 2.82 2.17 1.92"}}, "notes": ["On the clean face's lowest proposed path DFT found no saddle, as it only falls towards the products, so there is no top to compare."], "doubts": ["The barrier to getting through the layer from the gas has no estimate here, and may be what limits this step."], "run_times": ["a search for a fragment's layers with the learned potential PET-MAD (77 atoms): 969 s on 16 vCPUs (AMD EPYC).", "anneals by molecular dynamics, and relaxations with a learned potential, and not DFT (70 atoms): 92 s on one shared H100.", "relaxations with a learned potential, and not DFT (70 atoms): 1 s on one shared H100.", "rev-vdW-DF2 relaxation of a slab in our DFT code, 4 runs (70 atoms): 33 to 39 s each on 16 vCPUs (AMD EPYC).", "rev-vdW-DF2 single point on a slab in our DFT code, with a search for lower electronic states, 3 runs (70 to 72 atoms): 41 to 616 s each on 16 vCPUs (AMD EPYC, Intel Xeon).", "a search for a fragment's poses with the learned potential PET-MAD (66 atoms): 117 s on 16 vCPUs (AMD EPYC).", "a search for a step's saddles with the learned potential PET-MAD, 2 runs (66 to 72 atoms): 475 to 664 s each on 16 vCPUs (AMD EPYC).", "a search for a fragment's poses among spectators with the learned potential PET-MAD (72 atoms): 235 s on 16 vCPUs (AMD EPYC).", "rev-vdW-DF2 search for a saddle and its ends in our DFT code, with the learned potential PET-MAD choosing the steps (72 atoms): 1,258 s on 16 vCPUs (AMD EPYC).", "r²SCAN+rVV10 single point on a slab in our DFT code, with a search for lower electronic states, 2 runs (70 to 72 atoms): 159 to 176 s each on 16 vCPUs (Intel Xeon).", "optB88-vdW single point on a slab in our DFT code, with a search for lower electronic states, 2 runs (70 to 72 atoms): 43 to 100 s each on 16 vCPUs (AMD EPYC).", "RPBE single point on a slab in our DFT code, with a search for lower electronic states, 2 runs (70 to 72 atoms): 26 to 47 s each on 16 vCPUs (AMD EPYC, Intel Xeon).", "rev-vdW-DF2 force constants of an adsorbate by finite differences in our DFT code (72 atoms): 205 s on 16 vCPUs (AMD EPYC)."]}